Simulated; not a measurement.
{"film": "amorphous In–Ga–Zn oxide (In:Ga:Zn = 5:1:3)", "defect": "one N in place of an O", "series": "N atoms in place of O in amorphous In–Ga–Zn oxide (In:Ga:Zn = 5:1:3), from site to site", "method": "Plane-wave PAW DFT in our DFT code, at the one k-point (¼, ¼, ¼) and at the film's own fixed lattice. r²SCAN found the structures, with the middle of a smooth cutoff at 330 eV in the searches and then at 540 eV. HSE06, DD-PBE0 and HISS are single points at those structures, at 510 eV. DD-PBE0 has 1/ε∞ = 0.255 of exact exchange, by the film's calculated ε∞, and HISS is a double range-separated hybrid. An even number of electrons was relaxed without spin, and then tested for a lower magnetic state in r²SCAN, but not in the hybrids. \"HSE06, relaxed\" is no single point, but has each structure converged again in HSE06. At each charge DFT relaxed starting structures about the site. Where a first round of those gave a form of the wanted sort, with an even number of electrons, a learned potential proposed more. The lowest form of that sort was taken, which needn't be the lowest in the cell. Where hops were searched, it then settled, step by step, into any lower minimum that it reaches with its charge kept, either over less than 0.2 eV or, if that minimum is no hop away, by a way no higher than its lowest hop. The film wasn't annealed about it. At −1 it's the ion N³⁻ at the chosen O's site, or within 2.5 Å of it. At 0 that N has one hole, and at +1 it's bonded to a neighbouring O, wherever the two then lie. A lone N with two holes, or one that is bonded to several O, wasn't searched. A single hole counts as trapped if two atoms have at least 0.45 of its spin in r²SCAN, by Hirshfeld's moments. r²SCAN tends to spread a hole, and to distort the film too little about it. It may find none where a hybrid would, and the hybrids' single points may bind one too weakly. That, or a missed form, would make the correlation energy U too low. A formation energy has the Fermi level at the same method's conduction edge, counts N from ½N₂ and O from ½O₂ at rest, and has Kumagai and Oba's correction for a charge's images. A level (q/q′) is the Fermi level at which those charges' lowest forms tie. Unless they say otherwise, levels are counted from the same method's conduction edge in the perfect cell, with its atoms at rest, so a positive one is in the band. The valence edge is that cell's highest filled level, and a level under it means that the holes would rather be in the band. Two charges' forms may lie at different places, and what is calculated from both then includes the energy of that move. The edges are from a 2×2×2 mesh through Γ. Electrons that spread over more than a quarter of the atoms are the band's, and give no value. Atoms' charges and spins, lengths and harmonic wavenumbers are r²SCAN's, the last with all but the defect's own atoms held. A free energy adds the ideal gases, those atoms' modes and an O₂'s spin states, less the chosen O's three modes for each O of the film that those atoms include or replace, and no other change in the film's vibrations or edges. To see whether the glass itself had relaxed, each of r²SCAN's forms was undone and relaxed, which can miss a gain. A form one hop away wasn't, and may include one. It's the end of a hop that was recorded, and others may end lower. In, Ga and Zn count as bonded to O, F or N within 2.65, 2.35 and 2.5 Å, and to Cl within 0.35 more. Two anions are bonded within 2.1 Å, or 2.3 with Cl. A metal's count of O leaves out an added O₂. Its bond to O is broken or made if it passes that length by 0.15 Å on both sides. Coordinates are in Å from the middle of the defect's anions, or from the O that has most of a lone hole, as are a form's distances to the chosen site and to other forms. The film's change leaves out any atom that is added or taken out, with its bonds.", "film's_making": "The film is modelled by 6 cubic, periodic and stoichiometric cells of 168 atoms, with no surface and no hydrogen of their own. A learned potential cooled each from a melt, at 10 K/ps from 1,900 to 700 K, at no pressure. 2 more of this film's cells were dropped for beginning to crystallise. r²SCAN relaxed the cells to zero pressure, though a cube keeps a shear stress of about 1 GPa, and aged them: it put a vacancy (neutral, and +2) or a proton at each O, or a hydride beside each metal atom, relaxed, undid that and relaxed again, and kept any form that was over 0.04 eV lower with no O–O or metal–metal bond. A wider search can still find lower ones. A sputtered or ALD film isn't made so, and its structure may differ.", "known_errors": "At 30 sites of ten such defects in three compositions, r²SCAN's search was repeated with up to twice the starts and other random shakes. Of their 55 forms, 51 kept their energy within 0.05 eV. The other four differed by 0.3 to 0.5 eV (20 to 35% of r²SCAN's mean gap), two each way, so a search can miss a lower form. In cells four times as large, relaxed again in r²SCAN at the lower cutoff and with no new search, 55 formation energies moved by 0.13 eV, and 39 levels by 0.12 (root mean squares; both about 9% of that gap). Those of charged added O, of two holes and of two trapped electrons moved by up to 0.5. At the same structures, 16 r²SCAN levels differed in VASP by 0.04 eV, and 47 formation energies by 0.08 (root mean squares; 3 and 6% of that gap). From each method's conduction edge, 27 two-electron levels of added O, and of N, F or Cl in an O's place, lay on average 0.60 eV higher in r²SCAN than in the RPA with G₀W₀'s edge, and 0.42 higher in HSE06 (20 and 14% of G₀W₀'s gap). DD-PBE0's and HISS's differed from the RPA's by 2 and 4% of it (root mean squares).", "lab_check": "No energy or level of this defect in an amorphous film was compared with a measurement, so those and their trends with composition are unchecked. In crystals, the enthalpies of making Zn₃N₂, GaN and InN from their metals' oxides and N₂, with O₂ given off, were compared with measured ones, at 298 K and with r²SCAN's harmonic modes. HSE06's were 8% too low (0.39 eV for each N; a root mean square), which misses our bar of 0.2 eV, DD-PBE0's 8%, r²SCAN's 6% and HISS's 3%. HSE06's changes between metals were off by 22% of the measured changes, within our bar of 50%. In crystalline ZnO, the (0/−1) level's depth under the conduction edge was compared with a measured optical threshold. HSE06's was 45% too shallow (0.95 eV), which misses our bar of 0.3 eV, r²SCAN's 72%, DD-PBE0's 30% and HISS's 27%, though a threshold can overstate a level's depth. There HSE06 puts most of the neutral form's hole on N, as is observed. The level's change between oxides is unchecked. HSE06's gap of amorphous InGaZnO₄ is 21% under measured ones, and DD-PBE0's and HISS's are 8 to 9% over.", "cell": {"atoms": "In40 Ga8 Zn24 O96", "side_Å": 12.89, "film's_density_g/cm³": 6.31}, "site": "cell 6, site 143 (In2Zn2), an O that was chosen at random, apart from its cell's others", "that_O_in_the_perfect_film": {"its_metals_(and_how_many_O_each_has)": "Zn at 1.99 Å (4 O), In at 2.08 Å (5 O), Zn at 2.12 Å (5 O), In at 2.19 Å (5 O)", "Bader_charge_e": -1.27, "electron's_potential_energy_over_the_mean_at_O_eV": -0.25, "atoms_within_3.5_Å_of_it_xyz": "O 0.00 0.00 0.00; Zn -0.17 -0.33 -1.96; In -0.02 1.76 1.10; Zn -2.06 -0.51 0.13; In 0.69 -1.65 1.28; O -1.44 -1.59 1.68; O -1.59 -1.75 -1.71; O -2.68 1.38 0.18; O 2.95 -0.79 -0.59; O 0.80 -3.05 -0.29; O -0.70 1.32 -2.81; O -1.17 1.11 2.80; O 1.25 -1.63 -2.58; O 1.51 1.67 2.51; O 0.71 3.31 -0.30"}, "cell's_gap_eV": {"r²SCAN": 1.07, "HSE06": 2.14, "DD-PBE0": 2.88, "HISS": 3.07, "HSE06, relaxed": 2.16}, "calculated_static_permittivity_in_the_correction": 14.3, "charges": [{"charge": "+1", "starting_structures": "33", "it_is": "N bonded to an O", "bonds": ["O–N at 1.507 Å"], "its_anions": [{"atom": "O", "its_metals_(and_how_many_O_each_has)": "In at 2.20 Å (5 O), In at 2.21 Å (5 O)", "Bader_charge_e": -0.9}, {"atom": "N", "its_metals_(and_how_many_O_each_has)": "Zn at 2.01 Å (3 O), In at 2.15 Å (4 O), In at 2.22 Å (4 O)", "Bader_charge_e": -0.84}], "from_the_chosen_site_Å": 1.52, "film's_change": {"furthest_move": "O by 1.20 Å", "move_over_0.5_Å": "2 O and 2 Zn", "bonds_broken": "2 In–O and 2 Zn–O", "bonds_made": "2 In–O and 1 Zn–O"}, "atoms_within_3.5_Å_xyz": "O 0.73 0.08 -0.17; N -0.73 -0.08 0.17; Zn -1.69 -0.36 -1.58; In -1.35 1.67 1.27; In -0.80 -1.79 1.57; In 1.31 0.14 -2.30; In 2.36 0.13 1.30; O -0.10 -1.59 -2.28; O 1.13 -1.33 2.32; O 0.15 1.66 2.74; O 0.81 2.20 -2.22; O -0.77 -3.16 -0.10; O -0.61 3.30 -0.06; In 1.03 -3.06 -1.10", "its_own_atoms'_wavenumbers_cm⁻¹": [771, 596, 528, 454, 326, 174], "highest_filled_Kohn–Sham_level,_where_it's_over_the_valence_edge_and_lies_at_the_defect,_from_the_conduction_edge_eV": {"HSE06": -1.98, "DD-PBE0": -2.71, "HISS": -2.84, "HSE06, relaxed": -1.95}, "formation_energy_eV": {"r²SCAN": 4.85, "HSE06": 4.97, "DD-PBE0": 5.31, "HISS": 5.68, "HSE06, relaxed": 4.98}, "of_which_the_images'_correction_in_r²SCAN_eV": 0.07, "to_add_for_a_free_energy_eV": {"against": "1 bar of N₂ and 0.2 bar of O₂"}}, {"charge": "0", "starting_structures": "7, of which 1 shared their charge with a band, or had no bond to hold it", "its_anions": [{"atom": "N", "its_metals_(and_how_many_O_each_has)": "Zn at 1.98 Å (3 O), In at 2.10 Å (4 O), In at 2.18 Å (4 O), Zn at 2.25 Å (4 O)", "Bader_charge_e": -1.16, "spin": 0.67}], "atoms_with_at_least_0.1_of_the_hole's_spin": [{"atom": "N", "its_metals_(and_how_many_O_each_has)": "Zn at 1.98 Å (3 O), In at 2.10 Å (4 O), In at 2.18 Å (4 O), Zn at 2.25 Å (4 O)", "Bader_charge_e": -1.16, "spin": 0.67, "is_the_defect's_own_atom": true}], "from_the_chosen_site_Å": 0.09, "film's_change": {"furthest_move": "O by 0.08 Å"}, "atoms_within_3.5_Å_xyz": "N 0.00 0.00 0.00; Zn -0.28 -0.30 -1.94; In -0.11 1.79 1.10; In 0.62 -1.65 1.28; Zn -2.18 -0.55 0.07; O -1.56 -1.55 1.64; O -1.72 -1.73 -1.70; O 2.82 -0.75 -0.60; O -2.75 1.34 0.14; O 0.71 -3.06 -0.31; O -0.82 1.34 -2.83; O 1.13 -1.62 -2.60; O -1.29 1.17 2.81; O 1.41 1.71 2.53; O 0.64 3.37 -0.31; O 2.50 -1.23 2.11", "formation_energy_eV": {"r²SCAN": 4.42, "HSE06": 4.56, "DD-PBE0": 4.57, "HISS": 4.69, "HSE06, relaxed": 4.55}}, {"charge": "−1", "starting_structures": "25", "it_is": "a nitride ion", "its_anions": [{"atom": "N", "its_metals_(and_how_many_O_each_has)": "Zn at 1.94 Å (3 O), Zn at 1.99 Å (3 O), In at 2.06 Å (4 O), In at 2.13 Å (4 O)", "Bader_charge_e": -1.48}], "from_the_chosen_site_Å": 0.19, "film's_change": {"furthest_move": "Zn by 0.63 Å", "move_over_0.5_Å": "1 Zn", "bonds_broken": "2 Zn–O", "bonds_made": "1 Zn–O"}, "atoms_within_3.5_Å_xyz": "N 0.00 0.00 0.00; Zn -0.10 -0.34 -1.91; Zn -1.93 -0.40 0.29; In 0.19 1.76 1.06; In 0.83 -1.57 1.17; O -1.37 -1.66 1.78; O -1.39 -1.86 -2.01; O -2.66 1.58 0.26; O -0.48 1.33 -2.86; O -1.00 1.15 2.82; O 0.99 -3.06 -0.35; O 3.13 -0.76 -0.61; O 1.47 -1.61 -2.62", "its_own_atoms'_wavenumbers_cm⁻¹": [663, 559, 457], "highest_filled_Kohn–Sham_level,_where_it's_over_the_valence_edge_and_lies_at_the_defect,_from_the_conduction_edge_eV": {"r²SCAN": -0.31, "HSE06": -1.25, "DD-PBE0": -1.98, "HISS": -2.02}, "formation_energy_eV": {"r²SCAN": 4.19, "HSE06": 3.97, "DD-PBE0": 3.67, "HISS": 3.77}, "of_which_the_images'_correction_in_r²SCAN_eV": 0.12, "to_add_for_a_free_energy_eV": {"against": "1 bar of N₂ and 0.2 bar of O₂", "100 °C": -0.04}}], "between_the_charges'_forms_in_r²SCAN_Å": {"+1 and 0": 1.4, "+1 and −1": 1.7, "0 and −1": 0.3}, "levels_from_the_conduction_edge_eV": {"(+1/−1)": {"r²SCAN": -0.33, "HSE06": -0.5, "DD-PBE0": -0.82, "HISS": -0.95}, "(+1/0)": {"r²SCAN": -0.43, "HSE06": -0.42, "DD-PBE0": -0.74, "HISS": -0.99, "HSE06, relaxed": -0.44}, "(0/−1)": {"r²SCAN": -0.23, "HSE06": -0.59, "DD-PBE0": -0.9, "HISS": -0.92}}, "those_levels_over_the_valence_edge_eV": {"(+1/−1)": {"r²SCAN": 0.74, "HSE06": 1.64, "DD-PBE0": 2.05, "HISS": 2.12}, "(+1/0)": {"r²SCAN": 0.65, "HSE06": 1.72, "DD-PBE0": 2.13, "HISS": 2.09, "HSE06, relaxed": 1.73}, "(0/−1)": {"r²SCAN": 0.84, "HSE06": 1.55, "DD-PBE0": 1.98, "HISS": 2.15}}, "correlation_energy_U,_the_second_electron's_level_less_the_first's_eV": {"r²SCAN": 0.2, "HSE06": -0.17, "DD-PBE0": -0.16, "HISS": 0.06}, "stablest_of_these_charges_at_the_conduction_edge,_before_any_hop": {"r²SCAN": "−1", "HSE06": "−1", "DD-PBE0": "−1", "HISS": "−1"}, "those_methods_agree_on_it": true, "notes": ["At charge −1, relaxing in HSE06 led to another structure, with a move of 0.7 Å, so that has no value."], "note_on_the_runs": "A run of rough relaxations has up to four, with the time of all and the steps of the longest.", "run_times": ["rough r²SCAN relaxations of a search, in our DFT code, 32 runs (168 atoms): 57 to 1,741 s each on 4 vCPUs (AMD EPYC, Intel Xeon).", "relaxations with a learned potential, and not DFT, 2 runs (168 atoms): 6 to 8 s each on one shared H100.", "r²SCAN relaxation and single point, in our DFT code, 5 runs (168 atoms): 229 to 481 s each on 8 vCPUs (AMD EPYC, AMD EPYC 9755).", "single points in HSE06, DD-PBE0, HISS, with the search for lower states, in our DFT code, 3 runs (168 atoms): 52 to 93 s each on one H100.", "HSE06 relaxation and single point, in our DFT code, 3 runs (168 atoms): 34 to 47 s each on one H100.", "r²SCAN force constants by finite differences, in our DFT code, 3 runs (168 atoms): 292 to 591 s each on 8 vCPUs (AMD EPYC, AMD EPYC 9755).", "the molecule N₂ in each method, with its modes, in our DFT code (2 atoms): 208 s on 8 vCPUs (AMD EPYC 9755).", "the molecule O₂ in each method, in our DFT code (2 atoms): 43 s on one H200.", "rough r²SCAN relaxations of a search, in our DFT code (168 atoms): 57 s on 8 vCPUs (AMD EPYC).", "single points in HSE06, DD-PBE0, HISS, with the search for lower states, in our DFT code (168 atoms): 61 s on one H200.", "HSE06 relaxation and single point, in our DFT code (168 atoms): 23 s on one H200.", "single points in r²SCAN, HSE06, DD-PBE0, HISS, with the search for lower states, in our DFT code (168 atoms): 125 s on one H200.", "single points in HSE06, with the search for lower states, in our DFT code (168 atoms): 42 s on one H200."]}